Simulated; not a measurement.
{"formula": "Ni0.375Zn0.625WO4", "space_group": "P2/c", "property": "random alloy", "of": {"alloy": "Ni1-xZnxWO4", "x": 0.625}, "method": {"name": "r²SCAN+U (U = 2.4 eV on Ni and 3 eV on W) on a special quasirandom cell of 96 atoms, at 0 K and without the entropy of mixing; the gap is HSE06's without spin–orbit coupling, from that cell's highest filled level to its lowest empty one", "program": "The DFT code, and icet 4.0 for the arrangement", "known_error": "In our tests on 44 magnetic insulators of 3d metals, HSE06 missed the measured gap, mostly an edge of absorption, by 0.7 eV on average, and was usually too wide."}, "notes": ["The gap is that of one small arrangement, whose outermost levels may lie on a few atoms, so it can differ in a larger cell.", "In our tests two codes' mixing energies differed by up to 1.3 meV per atom, which here would be 0.03 eV in the interaction parameter.", "r²SCAN+U can choose the wrong magnetic order for an end member, or give one to a crystal that really has none.", "The distances are means over each shared site's 6 nearest atoms.", "The formation energy is relative to Ni's fitted energy, hcp Zn, W's fitted energy and O₂'s fitted energy."], "structure": {"cell": {"a": 4.652, "b": 5.698, "c": 4.922, "beta": 90.34}, "sites": [[{"Ni": 0.375, "Zn": 0.625}, "2e", 0, 0.1704, 0.25], ["W", "2f", 0.5, 0.6816, 0.25], ["O", "4g", 0.2429, 0.1234, 0.5973], ["O", "4g", 0.2827, 0.3931, 0.0657]], "relaxed_in": "r²SCAN+U", "starting_structure": "one between the relaxed NiWO4 and ZnWO4, both begun in the structure of NiWO4, which is a measured one from the Crystallography Open Database"}, "values": {"band_gap_eV": 4.21, "mixing_energy_meV_per_atom": 0.6, "interaction_parameter_eV_per_shared_site": 0.015, "formation_energy_eV_per_atom": -2.032, "net_spin_moment_μB_per_atom": 0.0, "mean_sizes_of_spin_moments_in_atomic_spheres_μB": {"Ni": 1.71}, "density_g_per_cm3": 7.91, "volume_Å3_per_atom": 10.87, "volume_above_vegards_law_percent": 0.0, "mean_nearest_neighbour_distances_Å": {"Ni–O": 2.07, "Zn–O": 2.1}}, "ground_state": {"method": "r²SCAN+U", "program": "dft", "energy_above_hull_meV_per_atom": 1}, "notes_on_the_results": {"notes": ["The cell's spins were started in the antiferromagnetic order that was found for NiWO4. No other start was tried, so a lower state may exist, and a real alloy's spins may be disordered. The mixing energy is taken from each end member's own lowest state, which for ZnWO4 has no moments.", "The search for the arrangement kept half of the Zn atoms on the sites of each direction of spin, as a random alloy has them on average. The cell is partly ordered, since its pairs' correlations miss a random alloy's by up to 0.56, so its mixing energy may differ from a random alloy's.", "The structure is the supercell's average, in NiWO4's symmetry, and the atoms lie up to 0.08 Å from its sites. A learned potential took the relaxation's first steps, and DFT finished it."]}, "run_times": {"this_property": ["r²SCAN+U single point, 15 runs: from 8 s (12 atoms, 72 k-points, light settings) to 84 s (24 atoms, 150 k-points, spin-polarised) on 4 vCPUs, summing to 5.2 min.", "r²SCAN+U single point, 7 runs (spin-polarised): from 7 s (24 atoms, 36 k-points, light settings) to 11 min (96 atoms, 4×4×4 k-mesh) on 16 vCPUs, summing to 12 min.", "r²SCAN+U relaxation (12 atoms, 72 k-points, spin-polarised, 7 steps): 41 s on 4 vCPUs (Intel Xeon Platinum 8488C).", "r²SCAN+U relaxation (96 atoms, 12 k-points, spin-polarised, 6 steps): 3.0 min on 16 vCPUs (Intel Xeon).", "r²SCAN+U single point with band energies, 3 runs (24 atoms, spin-polarised): from 61 s (150 k-points, bands at 26 k-points) to 69 s (24 k-points, bands at 15 k-points) on 4 vCPUs, summing to 3.3 min.", "r²SCAN+U single point with band energies, 3 runs (96 atoms, 4×4×4 k-mesh, spin-polarised): from 12 min (bands at 22 k-points) to 19 min (bands at 15 k-points) on 16 vCPUs (Intel Xeon), summing to 45 min.", "r²SCAN+U+SOC single point with band energies (24 atoms, 24 k-points, bands at 15 k-points): 99 s on 16 vCPUs (AMD EPYC).", "The learned potential PET-MAD, first guess at the structure, which DFT may not use (12 atoms): 12 s on 4 vCPUs (AMD EPYC).", "r²SCAN+U single point, 2 runs (12 atoms): 13 s (72 k-points, spin-polarised) and 15 s (300 k-points) on 4 vCPUs (AMD EPYC).", "r²SCAN+U relaxation (12 atoms, 72 k-points, 6 steps): 15 s on 4 vCPUs (AMD EPYC).", "r²SCAN+U single point with band energies, 2 runs (12 atoms, 300 k-points): 7 s (bands at 49 k-points) and 11 s (bands at 139 k-points) on 16 vCPUs (AMD EPYC).", "The learned potential PET-OMat, relaxations of the shaken end members, with the choice of their supercell (96 atoms): 50 s on 4 vCPUs (AMD EPYC).", "icet and the learned potential PET-OMat, search for a special quasirandom structure, and its relaxation to start DFT from, 2 runs (96 atoms): 41 to 47 s each on 4 vCPUs (AMD EPYC).", "HSE06 single point with band energies (96 atoms, 8 k-points, bands at 1 k-point, spin-polarised): 4.7 min on 32 vCPUs (Intel Xeon).", "Together these used 20 vCPU-hours.", "Of these, the runs added for a random alloy's supercell (methods run: r²SCAN+U, a learned potential, HSE06) used 19 vCPU-hours.", "A calculation may also rest on runs that weren't added for it.", "Its runs, timed or not, include those on its pure end members."]}}